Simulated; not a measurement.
{"formula": "RaLaCrTiO6", "space_group": "F-43m", "property": "relaxed structure and formation energy", "method": {"name": "r²SCAN+U (U = 1 eV on Cr and 1.4 eV on Ti)", "program": "dft", "known_error": "On oxides and halides with a U in our tests, it missed measured formation enthalpies by 0.03 eV per atom and volumes by 1% on average."}, "notes": ["DFT took every step of the relaxation. No distortion of lower symmetry was looked for, except any that an order of spins or orbitals brings, so the crystal may be unstable against one.", "The values with spin–orbit coupling rest on a further run, with no atom moved and the spins started along c. All the others leave it out.", "The hull is built from a list of measured and predicted phases of these elements, in the same method. Most of those were relaxed by a learned potential and then loosely by DFT, which in a few left the potential's cell as it was.", "The energies of the metals with a U, and of O₂, F₂ and Cl₂, each have a shift that is fitted to measured formation enthalpies.", "The formation energy is relative to bcc Ra, double hcp La, Cr's fitted energy, Ti's fitted energy and O₂'s fitted energy.", "Our list of phases has no other structure of this formula, so none was compared.", "Nearly all the compounds of Ra from which the hull is built are copies of like elements' compounds, so a missing competing phase is likelier than usual.", "Radium has no stable isotope, so this crystal is radioactive.", "Its gap is called direct or indirect in the zone of the magnetic cell, which is twice as large as the crystal's primitive cell and folds its bands.", "In our tests on oxides, the gap in r²SCAN with a U missed measured ones by 0.5 eV on average, and was about as often too wide as too narrow.", "r²SCAN+U can choose the wrong magnetic order, or give one to a crystal that really has none."], "structure": {"cell": {"a": 7.941}, "sites": [["Ra", "4a", 0, 0, 0], ["La", "4b", 0.5, 0.5, 0.5], ["Cr", "4c", 0.25, 0.25, 0.25], ["Ti", "4d", 0.75, 0.75, 0.75], ["O", "24g", 0.5019, 0.25, 0.25]], "relaxed_in": "r²SCAN+U (U = 1 eV on Cr and 1.4 eV on Ti)", "before_relaxation": {"source": "a guess, made by putting other elements into another crystal's structure, with its cell estimated from like compounds, by learned potentials and a fit to DFT's volumes", "space_group": "F-43m", "cell": {"a": 7.916}, "sites": [["Ra", "4a", 0, 0, 0], ["La", "4b", 0.5, 0.5, 0.5], ["Cr", "4c", 0.25, 0.25, 0.25], ["Ti", "4d", 0.75, 0.75, 0.75], ["O", "24g", 0.5011, 0.25, 0.25]]}}, "values": {"formation_energy_eV_per_atom": -3.181, "energy_above_hull_meV_per_atom": 64, "band_gap_eV": 2.2, "gap_is_direct": false, "least_direct_gap_eV": 2.38, "density_g_per_cm3": 7.44, "volume_Å3_per_atom": 12.52, "magnetic_order": "antiferromagnetic", "kind_of_order_is_decided_in_this_method": true, "net_moment_μB_per_formula_unit": 0.0, "formation_energy_with_spin_orbit_eV_per_atom": -3.181, "band_gap_with_spin_orbit_eV": 2.2, "dimensions_of_bonding": 3, "is_polar": false, "nearest_neighbours_Å": {"Ti–O": 1.97, "Cr–O": 2.0, "La–O": 2.81, "Ra–O": 2.81}, "neighbours": {"Ra": "12 O at 2.81 Å [RaO₁₂ cuboctahedron]", "La": "12 O at 2.81 Å [LaO₁₂ cuboctahedron]", "Cr": "6 O at 2.00 Å [CrO₆ octahedron]", "Ti": "6 O at 1.97 Å [TiO₆ octahedron]", "O": "1 Ti at 1.97 Å, 1 Cr at 2.00 Å (Ti–O–Cr 180°), 2 La at 2.81 Å and 2 Ra at 2.81 Å"}, "shortest_distances_of_other_pairs_Å": {"Ra–Cr": 3.44, "Ra–Ti": 3.44, "La–Cr": 3.44, "La–Ti": 3.44, "Ra–La": 3.97, "Cr–Ti": 3.97}, "lowest_mixture_of_other_formulas": [{"formula": "LaCrO3", "space_group": "Pnma", "share_of_atoms": 0.5, "formation_energy_eV_per_atom": -3.199, "structure_is_from": "the Materials Project"}, {"formula": "RaTiO3", "space_group": "Amm2", "share_of_atoms": 0.5, "formation_energy_eV_per_atom": -3.291, "structure_is_by_analogy": true}], "energy_above_that_mixture_meV_per_atom": 64}, "notes_on_the_results": {"notes": ["Through its 12 O, Ra shares faces with 6 La, 4 Cr and 4 Ti, and corners with 12 Ra. Through its 12 O, La shares faces with 6 Ra, 4 Cr and 4 Ti, and corners with 12 La. Through its 6 O, Cr shares faces with 4 Ra and 4 La, and corners with 6 Ti. Through its 6 O, Ti shares faces with 4 Ra and 4 La, and corners with 6 Cr.", "The relaxed crystal is itself among the listed phases, one built by analogy with a form of BaLaCrTiO₆.", "Occupations of the d shells' natural orbitals, out of 1 for each spin, with U = 1 eV on Cr and 1.4 eV on Ti: Cr, majority 0.98 × 3, 0.30 × 2 and minority 0.24 × 2, 0.11 × 2, 0.10; Ti, majority 0.28 × 2, 0.20, 0.19 × 2 and minority 0.28 × 2, 0.19 × 2, 0.17."]}, "run_times": {"relaxation_and_ground_state": ["r²SCAN+U single point, 8 runs: from 9 s (10 atoms, 4×4×4 k-mesh, light settings) to 48 s (10 atoms, 7×7×7 k-mesh, spin-polarised) on 4 vCPUs (Intel Xeon), summing to 4.3 min.", "r²SCAN+U single point (20 atoms, 216 k-points, spin-polarised): 39 s on 16 vCPUs (Intel Xeon).", "r²SCAN+U relaxation (10 atoms, 4×4×4 k-mesh, spin-polarised, 5 steps): 62 s on 4 vCPUs (Intel Xeon).", "r²SCAN+U single point with band energies, 2 runs (20 atoms, 216 k-points, spin-polarised): 25 s (bands at 16 k-points) and 63 s (bands at 49 k-points) on 16 vCPUs (Intel Xeon).", "r²SCAN+U single point with band energies (20 atoms, 36 k-points, bands at 12 k-points, spin-polarised): 74 s on 4 vCPUs (Intel Xeon).", "r²SCAN+U+SOC single point with band energies (20 atoms, 36 k-points, bands at 12 k-points): 2.2 min on 16 vCPUs (Intel Xeon).", "Together these used 95 vCPU-minutes."]}}